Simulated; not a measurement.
{"series": "Fluorite oxides with 1 Ta on cation sites and 1 N on anion sites, in a cell of 32 formula units, stress-free", "what_changes": "the host", "about": "These values are gathered from the members' own records, and the series may have further members that aren't given here. A pair of members is compared in the methods that have both. The methods disagree on it if two put it in opposite orders, each by more than any stated margin, and it's otherwise too close to tell if one is within that margin. Signs are counted likewise. A percentage is null where the mean size is within the margin. Agreement between methods doesn't show that they're right.", "quantities": [{"quantity": "the monoclinic (P2₁/c) phase's energy over the polar phase's, in meV per formula unit", "methods_and_checks": ["DFT, from structures that the learned potential PET-MAD proposed. Each semilocal functional has its own relaxations, and any other method is a single point on those of r²SCAN+rVV10. The nearest checks against measurements follow, for r²SCAN+rVV10. The tetragonal phase's energy over the monoclinic's at 0 K, against the heats of that change in hot HfO2 and ZrO2: 28% too high on 2 values (mark 30%); the change is 98% off. This missed our marks. Whether the dopants with which one lab found a high remanent polarisation (Y, La, Sr, Ba, Nd, Sm and Er) favour polar over monoclinic HfO2, at 6.25%, more than those with a low one (Al, Ga, In, Mg, Co and Ni): 42 of 42 pairs go the right way. This met our marks. The order within either group wasn't tested. Which way HfO2's phases move with more Y, Sr, Ba, Mg or Ce, against experiment: 5 of 6 go the right way. This met our marks. The wrong one is Mg's."], "members": [{"member": "Hf0.5Zr0.5O2", "r²SCAN+rVV10": -41.3, "r²SCAN": -58.4, "PBEsol": -59.2, "LDA": -47.0, "HSE06": -69.2}, {"member": "HfO2", "r²SCAN+rVV10": -48.2, "r²SCAN": -65.6, "PBEsol": -64.7, "LDA": -53.9, "HSE06": -73.5}, {"member": "ZrO2", "r²SCAN+rVV10": -37.0, "r²SCAN": -53.2, "PBEsol": -55.6, "LDA": -42.8, "HSE06": -65.4}], "agreement": {"margin": 2.0, "all methods": {"on_each_member's_sign": {"agree": 3, "disagree": 0}, "on_each_pair's_order": {"agree": 3, "disagree": 0}}, "r²SCAN against r²SCAN+rVV10": {"on_each_member's_sign": {"agree": 3, "disagree": 0}, "on_each_pair's_order": {"agree": 3, "disagree": 0}, "mean_difference": -16.9, "mean_absolute_difference_as_percent_of_the_mean_size": 40.1, "mean_absolute_difference_in_changes_between_members_as_percent_of_their_mean_size": 10.7}, "PBEsol against r²SCAN+rVV10": {"on_each_member's_sign": {"agree": 3, "disagree": 0}, "on_each_pair's_order": {"agree": 3, "disagree": 0}, "mean_difference": -17.7, "mean_absolute_difference_as_percent_of_the_mean_size": 41.9, "mean_absolute_difference_in_changes_between_members_as_percent_of_their_mean_size": 18.8}, "LDA against r²SCAN+rVV10": {"on_each_member's_sign": {"agree": 3, "disagree": 0}, "on_each_pair's_order": {"agree": 3, "disagree": 0}, "mean_difference": -5.73, "mean_absolute_difference_as_percent_of_the_mean_size": 13.6, "mean_absolute_difference_in_changes_between_members_as_percent_of_their_mean_size": 0.9}, "HSE06 against r²SCAN+rVV10": {"on_each_member's_sign": {"agree": 3, "disagree": 0}, "on_each_pair's_order": {"agree": 3, "disagree": 0}, "mean_difference": -27.2, "mean_absolute_difference_as_percent_of_the_mean_size": 64.5, "mean_absolute_difference_in_changes_between_members_as_percent_of_their_mean_size": 27.7}}}, {"quantity": "the tetragonal (P4₂/nmc) phase's energy over the polar phase's, in meV per formula unit", "methods_and_checks": ["DFT, from structures that the learned potential PET-MAD proposed. Each semilocal functional has its own relaxations, and any other method is a single point on those of r²SCAN+rVV10. The nearest checks against measurements follow, for r²SCAN+rVV10. The tetragonal phase's energy over the monoclinic's at 0 K, against the heats of that change in hot HfO2 and ZrO2: 28% too high on 2 values (mark 30%); the change is 98% off. This missed our marks. Whether the dopants with which one lab found a high remanent polarisation (Y, La, Sr, Ba, Nd, Sm and Er) favour polar over monoclinic HfO2, at 6.25%, more than those with a low one (Al, Ga, In, Mg, Co and Ni): 42 of 42 pairs go the right way. This met our marks. The order within either group wasn't tested. Which way HfO2's phases move with more Y, Sr, Ba, Mg or Ce, against experiment: 5 of 6 go the right way. This met our marks. The wrong one is Mg's."], "members": [{"member": "Hf0.5Zr0.5O2", "r²SCAN+rVV10": 53.1, "r²SCAN": 54.6, "PBEsol": 51.0, "LDA": 40.8, "HSE06": 53.7}, {"member": "HfO2", "note": "Its own record lists a doubt. The cell that is listed as tetragonal is so only on average. It has distorted with the cell's own period, and only 35% of the Hf and Zr that could have eight bonds keep them. An undistorted tetragonal phase would lie higher.", "r²SCAN+rVV10": 77.6, "r²SCAN": 74.1, "PBEsol": 70.5, "LDA": 71.3, "HSE06": 69.9}, {"member": "ZrO2", "r²SCAN+rVV10": 28.5, "r²SCAN": 31.2, "PBEsol": 28.7, "LDA": 14.1, "HSE06": 33.3}], "agreement": {"margin": 2.0, "all methods": {"on_each_member's_sign": {"agree": 3, "disagree": 0}, "on_each_pair's_order": {"agree": 3, "disagree": 0}}, "r²SCAN against r²SCAN+rVV10": {"on_each_member's_sign": {"agree": 3, "disagree": 0}, "on_each_pair's_order": {"agree": 3, "disagree": 0}, "mean_difference": 0.233, "mean_absolute_difference_as_percent_of_the_mean_size": 4.8, "mean_absolute_difference_in_changes_between_members_as_percent_of_their_mean_size": 12.6}, "PBEsol against r²SCAN+rVV10": {"on_each_member's_sign": {"agree": 3, "disagree": 0}, "on_each_pair's_order": {"agree": 3, "disagree": 0}, "mean_difference": -3.0, "mean_absolute_difference_as_percent_of_the_mean_size": 5.9, "mean_absolute_difference_in_changes_between_members_as_percent_of_their_mean_size": 14.9}, "LDA against r²SCAN+rVV10": {"on_each_member's_sign": {"agree": 3, "disagree": 0}, "on_each_pair's_order": {"agree": 3, "disagree": 0}, "mean_difference": -11.0, "mean_absolute_difference_as_percent_of_the_mean_size": 20.7, "mean_absolute_difference_in_changes_between_members_as_percent_of_their_mean_size": 16.5}, "HSE06 against r²SCAN+rVV10": {"on_each_member's_sign": {"agree": 3, "disagree": 0}, "on_each_pair's_order": {"agree": 3, "disagree": 0}, "mean_difference": -0.767, "mean_absolute_difference_as_percent_of_the_mean_size": 8.2, "mean_absolute_difference_in_changes_between_members_as_percent_of_their_mean_size": 25.5}}}, {"quantity": "the polar phase's gap, in eV", "methods_and_checks": ["DFT, from structures that the learned potential PET-MAD proposed. Each semilocal functional has its own relaxations, and any other method is a single point on those of r²SCAN+rVV10. The gap counts a defect's level. The nearest checks against measurements follow. The HSE06 gap, against a film of Hf0.5Zr0.5O2: 6% too high on 1 value (mark 10%). This met our marks."], "members": [{"member": "Hf0.5Zr0.5O2", "r²SCAN+rVV10": 4.02, "r²SCAN": 4.04, "PBEsol": 3.55, "LDA": 3.53, "HSE06": 5.03}, {"member": "HfO2", "r²SCAN+rVV10": 4.08, "r²SCAN": 4.11, "PBEsol": 3.62, "LDA": 3.59, "HSE06": 5.11}, {"member": "ZrO2", "r²SCAN+rVV10": 3.92, "r²SCAN": 3.94, "PBEsol": 3.46, "LDA": 3.45, "HSE06": 4.91}], "agreement": {"margin": 0.03, "all methods": {"on_each_member's_sign": {"agree": 3, "disagree": 0}, "on_each_pair's_order": {"agree": 3, "disagree": 0}}, "r²SCAN against r²SCAN+rVV10": {"on_each_member's_sign": {"agree": 3, "disagree": 0}, "on_each_pair's_order": {"agree": 3, "disagree": 0}, "mean_difference": 0.0233, "mean_absolute_difference_as_percent_of_the_mean_size": 0.6, "mean_absolute_difference_in_changes_between_members_as_percent_of_their_mean_size": 6.3}, "PBEsol against r²SCAN+rVV10": {"on_each_member's_sign": {"agree": 3, "disagree": 0}, "on_each_pair's_order": {"agree": 3, "disagree": 0}, "mean_difference": -0.463, "mean_absolute_difference_as_percent_of_the_mean_size": 11.6, "mean_absolute_difference_in_changes_between_members_as_percent_of_their_mean_size": 6.2}, "LDA against r²SCAN+rVV10": {"on_each_member's_sign": {"agree": 3, "disagree": 0}, "on_each_pair's_order": {"agree": 3, "disagree": 0}, "mean_difference": -0.483, "mean_absolute_difference_as_percent_of_the_mean_size": 12.1, "mean_absolute_difference_in_changes_between_members_as_percent_of_their_mean_size": 12.5}, "HSE06 against r²SCAN+rVV10": {"on_each_member's_sign": {"agree": 3, "disagree": 0}, "on_each_pair's_order": {"agree": 3, "disagree": 0}, "mean_difference": 1.01, "mean_absolute_difference_as_percent_of_the_mean_size": 25.2, "mean_absolute_difference_in_changes_between_members_as_percent_of_their_mean_size": 25.0}}}, {"quantity": "the barrier to uniform reversal by the tetragonal structure, in meV per formula unit", "methods_and_checks": ["DFT, from structures that the learned potential PET-MAD proposed. Each semilocal functional has its own relaxations, and any other method is a single point on those of r²SCAN+rVV10. A barrier is its top over the starting state, so it leaves out the larger climb from any lower structure on the way. Barriers have no measured values. The nearest checks against measurements follow, for r²SCAN+rVV10. The steepest slope of a uniform reversal's energy against its polarisation, on the route where it's least, against the coercive fields along c of (111) HfO2 films with Ce, Y or Zr: 7.7 times as large on 5 values (mark 50%). This missed our marks. Films switch by nuclei and moving walls."], "members": [{"member": "Hf0.5Zr0.5O2", "r²SCAN+rVV10": 60.3, "r²SCAN": 59.4, "PBEsol": 58.5, "LDA": 56.9, "HSE06": 57.9}, {"member": "HfO2", "r²SCAN+rVV10": 85.8, "r²SCAN": 84.2, "PBEsol": 80.8, "LDA": 80.3, "HSE06": 80.3}, {"member": "ZrO2", "r²SCAN+rVV10": 42.4, "r²SCAN": 41.2, "PBEsol": 42.1, "LDA": 40.0, "HSE06": 41.6}], "agreement": {"margin": 2.0, "all methods": {"on_each_member's_sign": {"agree": 3, "disagree": 0}, "on_each_pair's_order": {"agree": 3, "disagree": 0}}, "r²SCAN against r²SCAN+rVV10": {"on_each_member's_sign": {"agree": 3, "disagree": 0}, "on_each_pair's_order": {"agree": 3, "disagree": 0}, "mean_difference": -1.23, "mean_absolute_difference_as_percent_of_the_mean_size": 2.0, "mean_absolute_difference_in_changes_between_members_as_percent_of_their_mean_size": 1.6}, "PBEsol against r²SCAN+rVV10": {"on_each_member's_sign": {"agree": 3, "disagree": 0}, "on_each_pair's_order": {"agree": 3, "disagree": 0}, "mean_difference": -2.37, "mean_absolute_difference_as_percent_of_the_mean_size": 3.8, "mean_absolute_difference_in_changes_between_members_as_percent_of_their_mean_size": 10.8}, "LDA against r²SCAN+rVV10": {"on_each_member's_sign": {"agree": 3, "disagree": 0}, "on_each_pair's_order": {"agree": 3, "disagree": 0}, "mean_difference": -3.77, "mean_absolute_difference_as_percent_of_the_mean_size": 6.0, "mean_absolute_difference_in_changes_between_members_as_percent_of_their_mean_size": 7.1}, "HSE06 against r²SCAN+rVV10": {"on_each_member's_sign": {"agree": 3, "disagree": 0}, "on_each_pair's_order": {"agree": 3, "disagree": 0}, "mean_difference": -2.9, "mean_absolute_difference_as_percent_of_the_mean_size": 4.6, "mean_absolute_difference_in_changes_between_members_as_percent_of_their_mean_size": 10.8}}}, {"quantity": "the barrier to uniform reversal across the cation planes, in meV per formula unit", "methods_and_checks": ["DFT, from structures that the learned potential PET-MAD proposed. Each semilocal functional has its own relaxations, and any other method is a single point on those of r²SCAN+rVV10. A barrier is its top over the starting state, so it leaves out the larger climb from any lower structure on the way. Barriers have no measured values. The nearest checks against measurements follow, for r²SCAN+rVV10. The steepest slope of a uniform reversal's energy against its polarisation, on the route where it's least, against the coercive fields along c of (111) HfO2 films with Ce, Y or Zr: 7.7 times as large on 5 values (mark 50%). This missed our marks. Films switch by nuclei and moving walls."], "members": [{"member": "Hf0.5Zr0.5O2", "r²SCAN+rVV10": 146.1, "r²SCAN": 158.8, "PBEsol": 146.9, "LDA": 142.6, "HSE06": 177.3}, {"member": "HfO2", "r²SCAN+rVV10": 162.5, "r²SCAN": 175.9, "PBEsol": 161.1, "LDA": 156.3, "HSE06": 191.0}, {"member": "ZrO2", "r²SCAN+rVV10": 128.6, "r²SCAN": 140.9, "PBEsol": 133.1, "LDA": 129.9, "HSE06": 161.4}], "agreement": {"margin": 2.0, "all methods": {"on_each_member's_sign": {"agree": 3, "disagree": 0}, "on_each_pair's_order": {"agree": 3, "disagree": 0}}, "r²SCAN against r²SCAN+rVV10": {"on_each_member's_sign": {"agree": 3, "disagree": 0}, "on_each_pair's_order": {"agree": 3, "disagree": 0}, "mean_difference": 12.8, "mean_absolute_difference_as_percent_of_the_mean_size": 8.8, "mean_absolute_difference_in_changes_between_members_as_percent_of_their_mean_size": 3.2}, "PBEsol against r²SCAN+rVV10": {"on_each_member's_sign": {"agree": 3, "disagree": 0}, "on_each_pair's_order": {"agree": 3, "disagree": 0}, "mean_difference": 1.3, "mean_absolute_difference_as_percent_of_the_mean_size": 1.5, "mean_absolute_difference_in_changes_between_members_as_percent_of_their_mean_size": 17.4}, "LDA against r²SCAN+rVV10": {"on_each_member's_sign": {"agree": 3, "disagree": 0}, "on_each_pair's_order": {"agree": 3, "disagree": 0}, "mean_difference": -2.8, "mean_absolute_difference_as_percent_of_the_mean_size": 2.5, "mean_absolute_difference_in_changes_between_members_as_percent_of_their_mean_size": 22.1}, "HSE06 against r²SCAN+rVV10": {"on_each_member's_sign": {"agree": 3, "disagree": 0}, "on_each_pair's_order": {"agree": 3, "disagree": 0}, "mean_difference": 30.8, "mean_absolute_difference_as_percent_of_the_mean_size": 21.2, "mean_absolute_difference_in_changes_between_members_as_percent_of_their_mean_size": 12.7}}}, {"quantity": "the barrier on the lowest free path found, in meV per formula unit", "methods_and_checks": ["DFT, from structures that the learned potential PET-MAD proposed. Each semilocal functional has its own relaxations, and any other method is a single point on those of r²SCAN+rVV10. A barrier is its top over the starting state, so it leaves out the larger climb from any lower structure on the way. On a free path the rows of atoms needn't reverse in step, so its barrier depends on the cell's size. The main method is r²SCAN+rVV10. The other methods have only the saddle that is highest in the main one. Barriers have no measured values. The nearest checks against measurements follow, for r²SCAN+rVV10. The steepest slope of a uniform reversal's energy against its polarisation, on the route where it's least, against the coercive fields along c of (111) HfO2 films with Ce, Y or Zr: 7.7 times as large on 5 values (mark 50%). This missed our marks. Films switch by nuclei and moving walls."], "members": [{"member": "Hf0.5Zr0.5O2", "r²SCAN+rVV10": 55.7, "r²SCAN": 60.4, "PBEsol": 54.7, "LDA": 54.0}, {"member": "HfO2", "r²SCAN+rVV10": 59.8, "r²SCAN": 64.4, "PBEsol": 58.4, "LDA": 57.9}, {"member": "ZrO2", "note": "Its rows are in step at its top.", "r²SCAN+rVV10": 41.3, "r²SCAN": 40.2, "PBEsol": 40.6, "LDA": 36.9, "HSE06": 40.4}]}, {"quantity": "the polarisation that reverses by the tetragonal structure, in μC/cm²", "methods_and_checks": ["DFT, from structures that the learned potential PET-MAD proposed. Each semilocal functional has its own relaxations, and any other method is a single point on those of r²SCAN+rVV10. The nearest checks against measurements follow, for r²SCAN+rVV10. The polarisation by the tetragonal route, against spontaneous ones inferred from Y-doped HfO2 films: 12% off on 3 values (mark 20%). This met our marks. That polarisation, against √3 times the remanent one of (111) HfO2 films with Ce, Y or Zr: 2.1 times as large on 5 values (mark 20%); the changes are 46% off; 2 of 2 go the right way. This missed our marks. A remanent value counts only the part of a film that is polar and switches."], "members": [{"member": "Hf0.5Zr0.5O2", "r²SCAN+rVV10": 53.5, "r²SCAN": 51.7, "PBEsol": 54.3, "LDA": 56.5}, {"member": "HfO2", "r²SCAN+rVV10": 54.0, "r²SCAN": 52.0, "PBEsol": 54.4, "LDA": 56.8}, {"member": "ZrO2", "r²SCAN+rVV10": 53.5, "r²SCAN": 51.5, "PBEsol": 54.4, "LDA": 56.4}], "agreement": {"margin": 0.3, "all methods": {"on_each_member's_sign": {"agree": 3, "disagree": 0}, "on_each_pair's_order": {"agree": 0, "disagree": 0, "too_close_to_tell": 3}}, "r²SCAN against r²SCAN+rVV10": {"on_each_member's_sign": {"agree": 3, "disagree": 0}, "on_each_pair's_order": {"agree": 1, "disagree": 0, "too_close_to_tell": 2}, "mean_difference": -1.93, "mean_absolute_difference_as_percent_of_the_mean_size": 3.6, "mean_absolute_difference_in_changes_between_members_as_percent_of_their_mean_size": 40.0}, "PBEsol against r²SCAN+rVV10": {"on_each_member's_sign": {"agree": 3, "disagree": 0}, "on_each_pair's_order": {"agree": 0, "disagree": 0, "too_close_to_tell": 3}, "mean_difference": 0.7, "mean_absolute_difference_as_percent_of_the_mean_size": 1.3, "mean_absolute_difference_in_changes_between_members_as_percent_of_their_mean_size": 100.0}, "LDA against r²SCAN+rVV10": {"on_each_member's_sign": {"agree": 3, "disagree": 0}, "on_each_pair's_order": {"agree": 1, "disagree": 0, "too_close_to_tell": 2}, "mean_difference": 2.9, "mean_absolute_difference_as_percent_of_the_mean_size": 5.4, "mean_absolute_difference_in_changes_between_members_as_percent_of_their_mean_size": 40.0}}}, {"quantity": "the polarisation that reverses across the cation planes, in μC/cm²", "methods_and_checks": ["DFT, from structures that the learned potential PET-MAD proposed. Each semilocal functional has its own relaxations, and any other method is a single point on those of r²SCAN+rVV10. The nearest checks against measurements follow, for r²SCAN+rVV10. The polarisation by the tetragonal route, against spontaneous ones inferred from Y-doped HfO2 films: 12% off on 3 values (mark 20%). This met our marks. That polarisation, against √3 times the remanent one of (111) HfO2 films with Ce, Y or Zr: 2.1 times as large on 5 values (mark 20%); the changes are 46% off; 2 of 2 go the right way. This missed our marks. A remanent value counts only the part of a film that is polar and switches."], "members": [{"member": "Hf0.5Zr0.5O2", "r²SCAN+rVV10": 67.2, "r²SCAN": 68.5, "PBEsol": 66.9, "LDA": 66.7}, {"member": "HfO2", "r²SCAN+rVV10": 67.9, "r²SCAN": 69.2, "PBEsol": 67.6, "LDA": 67.3}, {"member": "ZrO2", "r²SCAN+rVV10": 66.4, "r²SCAN": 67.8, "PBEsol": 66.2, "LDA": 66.1}], "agreement": {"margin": 0.3, "all methods": {"on_each_member's_sign": {"agree": 3, "disagree": 0}, "on_each_pair's_order": {"agree": 3, "disagree": 0}}, "r²SCAN against r²SCAN+rVV10": {"on_each_member's_sign": {"agree": 3, "disagree": 0}, "on_each_pair's_order": {"agree": 3, "disagree": 0}, "mean_difference": 1.33, "mean_absolute_difference_as_percent_of_the_mean_size": 2.0, "mean_absolute_difference_in_changes_between_members_as_percent_of_their_mean_size": 6.7}, "PBEsol against r²SCAN+rVV10": {"on_each_member's_sign": {"agree": 3, "disagree": 0}, "on_each_pair's_order": {"agree": 3, "disagree": 0}, "mean_difference": -0.267, "mean_absolute_difference_as_percent_of_the_mean_size": 0.4, "mean_absolute_difference_in_changes_between_members_as_percent_of_their_mean_size": 6.7}, "LDA against r²SCAN+rVV10": {"on_each_member's_sign": {"agree": 3, "disagree": 0}, "on_each_pair's_order": {"agree": 3, "disagree": 0}, "mean_difference": -0.467, "mean_absolute_difference_as_percent_of_the_mean_size": 0.7, "mean_absolute_difference_in_changes_between_members_as_percent_of_their_mean_size": 20.0}}}]}